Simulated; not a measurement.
{"formula": "Ca3Pt2In", "space_group": "Immm", "property": "plasma frequency and Fermi velocity", "method": {"name": "r²SCAN", "program": "The DFT code and BoltzTraP2 26.3.1", "known_error": "In our tests on 28 metals, its plasma frequencies missed the measured ones by 13% in the median and were mostly too high, most of all in the magnets Fe and FeSn, at 1.7 and 2.6 times the measured."}, "notes": ["BoltzTraP2 interpolated the bands from 598 irreducible k-points. The sums over the Fermi surface are at 300 K, without spin–orbit coupling. The plasma frequency is Drude's, unscreened. All electrons are taken to have one mean free path λ, which isn't calculated. Correlations that make electrons heavier are left out."], "values": {"plasma_frequency_eV": 4.34, "rms_fermi_velocity_1e5_m_per_s": 5.37, "resistivity_times_mean_free_path_1e-16_ohm_m2": 15.3, "lowest_plasma_frequency_eV": 3.53, "highest_plasma_frequency_eV": 5.15, "resistivity_times_mean_free_path_along_best_axis_1e-16_ohm_m2": 11.6, "resistivity_times_mean_free_path_along_worst_axis_1e-16_ohm_m2": 22.3}, "structure": {"cell": {"a": 4.24, "b": 4.501, "c": 15.339}, "sites": [["Ca", "2a", 0, 0, 0], ["Ca", "4j", 0.5, 0, 0.3204], ["Pt", "4j", 0.5, 0, 0.1271], ["In", "2c", 0.5, 0.5, 0]], "relaxed_in": "r²SCAN", "starting_structure": "a calculated one from the Alexandria database"}, "ground_state": {"method": "r²SCAN", "program": "dft", "energy_above_hull_meV_per_atom": 104, "magnetic_order": "none"}, "notes_on_the_results": {"notes": ["The plasma frequency is 5.15 eV along b, 4.18 along a and 3.53 along c, with a root mean square of 4.34. On their own k-mesh, these sums have 0.61 states per eV and atom at the Fermi level.", "The resistivity times λ is 11.6 × 10⁻¹⁶ Ω m² along b, 15.5 along a and 22.3 along c, with a harmonic mean of 15.3."]}, "run_times": {"this_property": ["r²SCAN single point with band energies (6 atoms, 336 k-points, bands at 93 k-points): 19 s on 4 vCPUs (AMD EPYC).", "r²SCAN single point with band energies, 4 runs (6 atoms, 336 k-points): from 5 s (bands at 278 k-points) to 17 s (bands at 320 k-points) on 16 vCPUs, summing to 40 s.", "BoltzTraP2, band interpolation and Boltzmann transport, 3 runs (6 atoms, 4 bands): from 6 s (93 irreducible k-points) to 7 s (598 irreducible k-points) on 4 vCPUs (Intel Xeon), summing to 20 s.", "Together these used 13 vCPU-minutes."]}}